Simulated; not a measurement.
{"formula": "Pd3In2Ga2", "space_group": "Immm", "property": "orbital make-up of the electronic states", "method": {"name": "r²SCAN, with Löwdin's projections of the states", "program": "our DFT code", "known_error": "In our tests on 61 crystals, our DFT code and VASP agreed within 0.05 eV on a centre and 1 point on a share nine times in ten, but another choice of orbitals often changes a share by 10 to 60% of itself, and typically moves a centre by 0.1 eV, or by 0.3 for an early metal's d and 0.7 for a metal's p."}, "notes": ["Our DFT code projects the states on free atoms' orbitals, made orthogonal by Löwdin's method, and our own script averages over energy, so counts and shares are approximate.", "A shell's centre is the mean energy of the middle 80% of its filled states, over all its element's atoms, and its marks are the means around their 10% and 90% points. Its count includes its share of the bonds, so a formally empty shell has one too.", "Energies are from the Fermi level, and states are counted down to −12 eV, or −17 for In 5s, In 5p, Ga 4s and Ga 4p. A shell may have gaps between its marks, so its centre is a mean and needn't be a level. Weight in a distant band can pull a mark far out, and the centre too.", "Densities of states are of both spins, and are converged to about 5%, except beside narrow peaks and in dips. Those at the Fermi level are averaged over about 0.1 eV, so beside a steep edge they take in its tail.", "The rest of the states lies in shells that aren't named, such as most elements' outer s, or in no orbital, as between the atoms. Most metals' empty p shells aren't projected on, so their neighbours' counts and shares take in part of that weight.", "These states are calculated without spin–orbit coupling, which would split In 5p."], "structure": {"cell": {"a": 4.206, "b": 4.609, "c": 12.741}, "sites": [["Pd", "2a", 0, 0, 0], ["Pd", "4i", 0, 0, 0.2382], ["In", "4j", 0.5, 0, 0.3818], ["Ga", "4j", 0.5, 0, 0.1208]], "relaxed_in": "r²SCAN", "starting_structure": "a calculated one from the Alexandria database"}, "values": {"filled_shells": {"Pd 4d": {"electrons_per_atom": 9.3, "centre_eV": -3.61, "lower_mark_eV": -5.3, "upper_mark_eV": -2.1}, "In 5s": {"electrons_per_atom": 1.0, "centre_eV": -6.46, "lower_mark_eV": -9.1, "upper_mark_eV": -1.9}, "In 5p": {"electrons_per_atom": 2.0, "centre_eV": -3.77, "lower_mark_eV": -8.1, "upper_mark_eV": -0.7}, "Ga 4s": {"electrons_per_atom": 1.1, "centre_eV": -6.78, "lower_mark_eV": -9.2, "upper_mark_eV": -1.4}, "Ga 4p": {"electrons_per_atom": 2.0, "centre_eV": -3.76, "lower_mark_eV": -7.6, "upper_mark_eV": -0.7}}, "states_at_the_fermi_level_per_eV_per_atom": 0.31, "mean_states_per_eV_per_atom_in_ranges_from_the_fermi_level": {"−1.5 to 0 eV": 0.4, "−0.3 to 0 eV": 0.32, "0 to 0.3 eV": 0.3, "0 to 1.5 eV": 0.28}, "shares_at_the_fermi_level_percent": {"Pd 4d": 28, "Ga 4p": 26, "In 5p": 25, "Ga 4s": 9, "In 5s": 7, "the rest": 6}, "states_at_the_fermi_level_per_eV_per_atom_of_its_element": {"Pd 4d": 0.2, "In 5s": 0.074, "In 5p": 0.27, "Ga 4s": 0.091, "Ga 4p": 0.27}}, "ground_state": {"method": "r²SCAN", "program": "our DFT code", "energy_above_hull_meV_per_atom": 82, "magnetic_order": "none"}, "notes_on_the_results": {"notes": ["Within 1.5 eV of the Fermi level the density of states, per eV and atom and averaged over about 0.1 eV, is highest (0.46) at −0.70 eV. Within 1.5 eV of the Fermi level it is lowest (0.20) at +0.80 eV."]}, "run_times": {"this_property": ["Our DFT code, r²SCAN single point with density of states (7 atoms, 9×9×9 k-mesh, 17×17×17 k-mesh for the density of states): 38 s on 16 vCPUs (Intel Xeon)."]}}